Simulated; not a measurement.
{"formula": "Ti3Pd3Pt2", "space_group": "Pmmm", "property": "relaxed structure and formation energy", "method": {"name": "r²SCAN", "program": "dft", "known_error": "On alloys and other crystals with few anions or none in our tests, it missed measured formation enthalpies by 0.05 eV per atom and volumes by 1.5% on average. Its competing phases and elements may have used any of our builds. Put on one zero, their energies agreed within 0.13 meV per atom in nine of ten, but about one magnetic run in fifty ended in another state."}, "notes": ["A learned potential took the relaxation's first steps, and DFT finished it. No distortion of lower symmetry was looked for, except any that an order of spins or orbitals brings, so the crystal may be unstable against one.", "The values with spin–orbit coupling rest on a further run, with no atom moved and the spins started along c. All the others leave it out.", "The hull is built from a list of measured and predicted phases of these elements, in the same method. Most of those were relaxed by a learned potential and then loosely by DFT, which in a few left the potential's cell as it was.", "In our tests the cohesive energies of 22 transition metals missed by 0.4 eV per atom on average, and a compound carries its elements' errors in proportion.", "The states at the Fermi level are averaged over about 0.1 eV.", "A label such as Ti1 counts that element's sites, in the structure's order.", "The formation energy is relative to ω-Ti (lower in r²SCAN than its usual form), fcc Pd (ferromagnetic in r²SCAN, unlike the real metal; the moments lower that metal by about 10 meV per Pd atom) and fcc Pt.", "Our list of phases has no other structure of this formula, so none was compared.", "r²SCAN can give a metal moments that are too large, or that the real one lacks, and can choose the wrong order."], "caution": "Some of these results are doubtful; see the notes after them.", "structure": {"cell": {"a": 3.823, "b": 3.936, "c": 8.06}, "sites": [["Ti", "1a", 0, 0, 0], ["Ti", "2r", 0, 0.5, 0.2609], ["Pd", "1c", 0, 0, 0.5], ["Pd", "1f", 0.5, 0.5, 0], ["Pd", "1h", 0.5, 0.5, 0.5], ["Pt", "2s", 0.5, 0, 0.2466]], "relaxed_in": "r²SCAN", "before_relaxation": {"source": "a calculated one from the Alexandria database", "space_group": "Pmmm", "cell": {"a": 3.849, "b": 3.971, "c": 8.087}, "sites": [["Ti", "1a", 0, 0, 0], ["Ti", "2r", 0, 0.5, 0.2597], ["Pd", "1c", 0, 0, 0.5], ["Pd", "1f", 0.5, 0.5, 0], ["Pd", "1h", 0.5, 0.5, 0.5], ["Pt", "2s", 0.5, 0, 0.2456]]}}, "values": {"formation_energy_eV_per_atom": -0.77, "energy_above_hull_meV_per_atom": 62, "cohesive_energy_eV_per_atom": 5.48, "band_gap_eV": 0.0, "states_at_fermi_level_per_eV_per_atom": 0.53, "unenhanced_sommerfeld_coefficient_mJ_per_K2_per_mol_of_atoms": 1.24, "density_g_per_cm3": 11.68, "volume_Å3_per_atom": 15.16, "magnetic_order": "antiferromagnetic", "kind_of_order_is_decided_in_this_method": false, "net_moment_μB_per_formula_unit": 0.0, "formation_energy_with_spin_orbit_eV_per_atom": -0.763, "band_gap_with_spin_orbit_eV": 0.0, "states_at_fermi_level_with_spin_orbit_per_eV_per_atom": 0.54, "dimensions_of_bonding": 3, "is_polar": false, "nearest_neighbours_Å": {"Ti–Pd": 2.71, "Pd–Pd": 2.74, "Ti–Pt": 2.75}, "neighbours": {"Ti1": "4 Pd at 2.74 Å, 4 Pt at 2.76 Å and 4 Ti at 2.88 Å [cuboctahedron]", "Ti2": "6 Pd (2 at 2.71, 2 at 2.75 and 2 at 2.84 Å), 4 Pt at 2.75 Å and 2 Ti at 2.88 Å [cuboctahedron]", "Pd1": "4 Pd at 2.74 Å, 4 Ti at 2.75 Å and 4 Pt at 2.80 Å [cuboctahedron]", "Pd2": "8 Ti (4 at 2.74 and 4 at 2.84 Å) and 4 Pt at 2.80 Å [cuboctahedron]", "Pd3": "4 Ti at 2.71 Å, 4 Pd at 2.74 Å and 4 Pt at 2.84 Å [cuboctahedron]", "Pt": "6 Ti (4 at 2.75 and 2 at 2.76 Å) and 6 Pd (4 at 2.80 and 2 at 2.84 Å) [cuboctahedron]"}, "shortest_distances_of_other_pairs_Å": {"Pt–Pt": 3.82}, "lowest_mixture_of_other_formulas": [{"formula": "TiPd3", "space_group": "P6_3/mmc", "share_of_atoms": 0.5, "formation_energy_eV_per_atom": -0.658, "structure_is_from": "the Materials Project"}, {"formula": "TiPt", "space_group": "P2_1/m", "share_of_atoms": 0.5, "formation_energy_eV_per_atom": -1.005, "structure_is_by_analogy": true}], "energy_above_that_mixture_meV_per_atom": 62}, "notes_on_the_results": {"notes": ["The magnetic order is undecided, since the lowest states are too close to rank with confidence."]}, "run_times": {"relaxation_and_ground_state": ["The learned potential PET-MAD, first guess at the structure, which DFT may not use (8 atoms): 14 s on 4 vCPUs (AMD EPYC).", "r²SCAN single point, 8 runs (8 atoms): from 16 s (392 k-points, light settings) to 51 s (392 k-points, spin-polarised, light settings) on 4 vCPUs (Intel Xeon), summing to 4.1 min.", "r²SCAN single point, 17 runs (spin-polarised): from 12 s (16 atoms, 192 k-points, light settings) to 42 s (16 atoms, 400 k-points) on 16 vCPUs, summing to 6.2 min.", "r²SCAN relaxation, 2 runs (spin-polarised, 5 steps): 12 s (8 atoms, 294 k-points) and 1.9 min (16 atoms, 400 k-points) on 16 vCPUs.", "r²SCAN single point with band energies (16 atoms, 400 k-points, bands at 198 k-points, spin-polarised): 54 s on 16 vCPUs (AMD EPYC).", "r²SCAN single point with density of states (16 atoms, 96 k-points, 768-point k-mesh for the density of states, spin-polarised): 44 s on 16 vCPUs (Intel Xeon).", "r²SCAN+SOC single point with density of states (16 atoms, 96 k-points, 768-point k-mesh for the density of states): 84 s on 16 vCPUs (AMD EPYC).", "Together these used 3.3 vCPU-hours."]}}